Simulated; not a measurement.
{"formula": "LaYZn2As2O2", "space_group": "P4mm", "property": "point defect", "of": {"defect": "Mg on Y's site"}, "method": {"name": "HSE06 supercell at one k-point, with the atoms held where r²SCAN left them after a search in PBEsol, and corrected for its size", "program": "VASP 6.6.1, with our DFT code for the band gap and the permittivities, and pydefect 0.10.1 for the correction"}, "notes": ["Charges from +1 to −1 were calculated, in a supercell of 64 atoms whose images lie 11.4 Å apart. There, at one mean-value k-point, away from Γ, VASP relaxed seven defect structures with PBEsol, and then, with r²SCAN, the best at each charge that the defect held. A relaxation stops, often at its first step in the second functional, once it is predicted to gain under 4 meV more in the first or 8 meV in the second, and that gain is counted. One that runs out of steps may have up to 50 meV left. The size correction (after Kumagai and Oba) uses a static permittivity of 19 to 28 by axis.", "Only the nearest neighbours are listed, so longer bonds may be left out.", "A shallow level's depth isn't the hybrid's own, since the model takes its mass and permittivity from the study in r²SCAN.", "The remaining notes are on the crystal's structure and ground state.", "The gap in r²SCAN is typically 20 to 30% too narrow, by our tests."], "caution": "Some of these results are doubtful; see the notes after them.", "structure": {"cell": {"a": 4.014, "c": 9.005}, "sites": [["La", "1a", 0, 0, 0], ["Y", "1b", 0.5, 0.5, 0.2555], ["Zn", "2c", 0.5, 0, 0.6294], ["As", "1a", 0, 0, 0.456], ["As", "1b", 0.5, 0.5, 0.8042], ["O", "2c", 0.5, 0, 0.1415]], "relaxed_in": "r²SCAN", "starting_structure": "a calculated one from the Open Quantum Materials Database"}, "values": {"host_band_gap_eV": 1.57, "stable_charges": [0, -1], "transition_levels": [{"charges": "0/-1", "above_valence_band_eV": 0.01, "below_conduction_band_eV": 1.56, "kind": "shallow acceptor"}]}, "ground_state": {"method": "r²SCAN", "program": "our DFT code", "energy_above_hull_meV_per_atom": 10, "magnetic_order": "none"}, "notes_on_the_results": {"notes": ["VASP then ran HSE06 on two of the defect's structures and on the perfect cell, with the atoms held. Those are the states that were stable in r²SCAN or might become so, and the hybrid hasn't tested any other charge. The valence-band top is the perfect cell's highest level, moved by r²SCAN's step from its k-point to the true top, and the gap of 1.6 eV is HSE06's by our DFT code.", "As the Fermi level rises through the gap, the defect's charge goes from 0 to −1. (0/−1) is shallow: no deeper state of its hole was found, and a hydrogen-like model with a calculated band mass of 0.63 free-electron masses binds it by roughly 0.014 eV. No positive state was found to be stable in the gap.", "Counting from the valence-band top, the study from r²SCAN's energies, in the same gap, has (0/−1) shallow, about 0.014 eV from the valence-band top by a hydrogen-like model.", "At a charge of −1, it has 4 O at 2.08 Å, where Y had 4 O at 2.25 Å, and lies 0.6 Å off the site.", "In HSE06 some of the charge is in a band at a charge of 0, so that state is left out.", "These further numbers aren't settled. A state at a charge of 0 isn't counted, since some of the charge is in a band. If it is counted, then by HSE06's own states, at 0 and −1, (0/−1) lies 0.15 eV above the valence-band top. The energy of so spread a hole depends on the cell. At its one k-point, the perfect crystal's highest filled level lies 0.10 eV below the valence-band top, and the hole gains up to 0.11 eV by exchange with itself."], "on_the_method": {"known_error": "Only two deep acceptors' levels were checked, which were 0.06 and 0.13 eV deeper than measured."}}, "run_times": {"this_property": ["Our DFT code, r²SCAN single point (8 atoms, 64 k-points): 22 s on 4 vCPUs (Intel Xeon).", "Our DFT code, HSE06 single point with band energies (8 atoms, 147 k-points, bands at 1 k-point): 1.8 min on 16 vCPUs (Intel Xeon).", "Our DFT code, r²SCAN single point with band energies (8 atoms, 128 k-points, bands at 4 k-points): 14 s on 4 vCPUs (Intel Xeon).", "Our DFT code, r²SCAN DFPT Γ-point phonons, permittivity and Born charges with their ground state (8 atoms, 144 k-points, 486-point k-mesh for the density and further k-points of its own for the field's response): 90 s on 16 vCPUs (Intel Xeon).", "pydefect, finite-size charge corrections, 7 runs: 1 to 3 s each on 4 vCPUs, summing to 15 s.", "Its runs, timed or not, include those on the perfect crystal, and the semilocal search for the defect's structures."]}}